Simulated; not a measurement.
{"formula": "U2Mo3Si4", "space_group": "P2_1/c", "property": "Bader charges", "method": {"name": "r²SCAN, with Bader's analysis of the density", "program": "our DFT code", "known_error": "In our tests on over 100 crystals, our DFT code's and VASP's mean charges of an element differed by 0.01 e in the median, and by about 0.3 e at most, in perchlorates, where our DFT code's match a calculation with all the electrons."}, "notes": ["Sites are numbered by element in the order of the structure's list, and are given only where an element's atoms differ by 0.05 e or more.", "A Bader charge is not an oxidation state: in a salt it's usually smaller, and in an alloy it also counts how the atoms share the space.", "Our own script averages the atoms' charges, and gives any maximum of the density on a bond between two like atoms of a non-metal or metalloid to those atoms.", "Electrons between the atoms, as in an electride, count as an atom's unless the density has a maximum there.", "The values leave out spin–orbit coupling.", "The remaining notes are on the crystal's structure and ground state.", "A partly filled 5f shell has several states in r²SCAN, and a calculation can end in one that is up to 0.1 eV per atom above the lowest, with another gap and another ranking of the magnetic orders. In our tests, r²SCAN's volumes for metals with moments on uranium ran from 4% too small to 7% too large.", "DFT can miss strong correlation in the 5f bands of uranium, so the real states at the Fermi level may be quite different.", "r²SCAN can give a metal moments that are too large, or that the real one lacks, and can choose the wrong order."], "caution": "The crystal's structure or ground state is in some doubt; see the notes after the results.", "structure": {"cell": {"a": 6.901, "b": 6.935, "c": 6.729, "beta": 109.41}, "sites": [["U", "4e", 0.3116, 0.1659, 0.4412], ["Mo", "2a", 0, 0, 0], ["Mo", "4e", 0.2569, 0.6648, 0.2464], ["Si", "4e", 0.0036, 0.6332, 0.8689], ["Si", "4e", 0.4079, 0.5435, 0.6265]], "relaxed_in": "r²SCAN", "starting_structure": "a calculated one from the Materials Project"}, "values": {"mean_charges_e": {"U": 1.23, "Mo": 0.25, "Si": -0.8}, "charges_of_unlike_sites_e": {"Mo1": 0.32, "Mo2": 0.21, "Si1": -0.76, "Si2": -0.84}, "mean_basin_volumes_Å3": {"U": 19.5, "Mo": 16.1, "Si": 16.1}}, "ground_state": {"method": "r²SCAN", "program": "our DFT code", "energy_above_hull_meV_per_atom": 0, "magnetic_order": "ferromagnetic"}, "notes_on_the_results": {"notes": ["The remaining notes are on the crystal's structure and ground state.", "The ground state's moments on uranium are the spins alone, without the orbital moments that spin–orbit coupling brings. The real moments on uranium, and their order, may be quite different, and in many such metals they vanish."]}, "run_times": {"this_property": ["Our DFT code, r²SCAN single point with Bader charges (18 atoms, 320 k-points, spin-polarised): 3.4 min on 16 vCPUs (AMD EPYC)."]}}